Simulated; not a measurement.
{"formula": "Fe3Ni2", "space_group": "Immm", "property": "surface energy and work function", "of": {"face": "(0 1 5)", "termination": "Fe3Ni2, with Fe3Ni2 at 2.08 Å beneath it as cut"}, "method": {"name": "r²SCAN on a slab", "program": "dft", "known_error": "In our r²SCAN tests on four faces of Fe and Ni, work functions were 0.25 to 1.0 eV too low, and Fe's mean surface energy matched measurement; other magnets' are untested."}, "notes": ["The slab was started in the crystal's magnetic order, and no other was tried at the face.", "The surface stress is rough: in our test on one face of a metal, it went from 0.8 to 1.9 N/m with the mesh and the thickness.", "The moments are sizes, for each element's outermost atoms, however deep those lie. Each is within a sphere whose radius is about 0.4 of its atom's shortest bond, so a change in that bond at the face changes the value by that alone.", "The cut breaks 36.4 Fe–Ni (2.48 to 2.69 Å), 14.6 Fe–Fe (2.51 to 2.63 Å) and 3.6 Ni–Ni (2.60 Å) bonds per nm², for the two new faces together.", "The slab is bare and stoichiometric. A learned potential (PET-OMat) chose its cut and starting positions, from which r²SCAN relaxed it. A reconstruction may have been missed, and no other thickness was tried.", "The remaining notes are on the crystal's structure and ground state.", "r²SCAN puts the magnetic metals Cr, Fe and Co too low in energy beside many of their compounds, so one that has been made can seem unstable, most of all where that element is among its competing phases.", "r²SCAN can give a metal moments that are too large, or that the real one lacks, and can choose the wrong order."], "caution": "The crystal's structure or ground state is in some doubt; see the notes after the results.", "structure": {"cell": {"a": 2.568, "b": 3.358, "c": 13.245}, "sites": [["Fe", "2a", 0, 0, 0], ["Fe", "4i", 0, 0, 0.1987], ["Ni", "4i", 0, 0, 0.4018]], "relaxed_in": "r²SCAN", "starting_structure": "a calculated one from the Alexandria database", "slab": {"atoms": 30, "thickness_A": 12.5, "surface_cell": {"a": 2.57, "b": 10.77, "gamma": 83.2}}}, "values": {"surface_energy_J_per_m2": 2.21, "work_function_eV": 4.79, "tensile_surface_stress_averaged_over_directions_N_per_m": 2.1, "outer_atoms_move_out_from_slab_middle_A": {"Fe": {"least": -0.03, "greatest": 0.14}, "Ni": -0.14}, "moment_within_spheres_of_topmost_atoms_μB": {"Fe": 3.14, "Ni": 0.86}, "their_moment_within_spheres_in_the_crystal_μB": {"Fe": 2.97, "Ni": 0.84}}, "ground_state": {"method": "r²SCAN", "program": "dft", "energy_above_hull_meV_per_atom": 37, "magnetic_order": "ferromagnetic"}, "notes_on_the_results": {"notes": ["The remaining notes are on the crystal's structure and ground state.", "Another structure of this formula, one from the Materials Project in space group P4/mmm, lies 18 meV per atom below the crystal."]}, "run_times": {"this_property": ["The learned potential PET-OMat, first guess at the structure, which DFT may not use (5 atoms): 15 s on 4 vCPUs (Intel Xeon).", "The learned potential PET-OMat, screening and relaxations of candidate slabs, 3 runs (at most 96 atoms): from 15 s (1 face) to 58 s (13 faces) on 16 vCPUs (AMD EPYC), summing to 94 s.", "r²SCAN relaxation in a fixed cell, 4 runs (spin-polarised, cell with vacuum): from 19 s (10 atoms, 165 k-points, 5 steps) to 4.7 min (30 atoms, 60 k-points, 7 steps) on 16 vCPUs (Intel Xeon), summing to 10 min.", "r²SCAN single point, 8 runs (spin-polarised): from 25 s (10 atoms, 374 k-points, cell with vacuum) to 4.0 min (40 atoms, 88 k-points, cell with vacuum) on 16 vCPUs (Intel Xeon), summing to 13 min.", "Together these used 6.6 vCPU-hours.", "These runs were for 4 cuts of its faces together."]}}